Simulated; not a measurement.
{"formula": "La3SbSe6", "space_group": "Cmc2_1", "property": "band gap", "method": {"name": "HSE06, without phonons or spin–orbit coupling, but for the values that name the coupling", "program": "dft", "known_error": "In our tests on 150 semiconductors to which it gave 1 to 4 eV, HSE06 missed the measured gap by 0.3 eV on average, and was up to about 1 eV too narrow in ionic ones."}, "notes": ["HSE06's band edges were sought on its k-mesh, at points where the ground state's bands lie at or near their edges, and where its own levels pointed to a narrower gap. So a place that symmetry doesn't fix is usually taken from those bands, and is only rough.", "The change that spin–orbit coupling makes to the gap is from HSE06 made self-consistent with it.", "Coordinates of k are in the reciprocal axes of the conventional cell."], "values": {"band_gap_eV": 1.69, "gap_type": "indirect", "valence_top_at": "near k = (0.03, 1, 0.22)", "conduction_bottom_at": "zone-boundary point k = (0, 1, 0)", "least_direct_gap_eV": 1.74, "least_direct_gap_at": "near k = (0, 1, 0.17)", "band_gap_with_spin_orbit_eV": 1.65, "least_direct_gap_with_spin_orbit_eV": 1.7}, "structure": {"cell": {"a": 11.512, "b": 14.414, "c": 7.29}, "sites": [["La", "4a", 0, 0.098, 0], ["La", "8b", 0.1837, 0.3997, 0.0967], ["Sb", "4a", 0, 0.3242, 0.6155], ["Se", "4a", 0, 0.2663, 0.2505], ["Se", "4a", 0, 0.49, 0.8537], ["Se", "8b", 0.1643, 0.0294, 0.2967], ["Se", "8b", 0.1649, 0.2398, 0.801]], "relaxed_in": "r²SCAN+rVV10", "starting_structure": "a calculated one from the Alexandria database"}, "ground_state": {"method": "r²SCAN+rVV10", "program": "dft", "energy_above_hull_meV_per_atom": 63, "band_gap_eV": 1.35, "band_gap_with_spin_orbit_eV": 1.32, "magnetic_order": "none"}, "notes_on_the_results": {"notes": ["At their nearest, the two edges' k-points lie 0.19 Å⁻¹ apart."]}, "run_times": {"this_property": ["HSE06 single point with band energies (20 atoms, 36 k-points, bands at 9 k-points): 56 s on 32 vCPUs (AMD EPYC).", "HSE06 single point with band energies (20 atoms, 8 k-points, bands at 3 k-points): 36 s on 16 vCPUs (AMD EPYC).", "HSE06+SOC single point with band energies (20 atoms, 8 k-points, bands at 3 k-points): 4.8 min on 32 vCPUs (AMD EPYC).", "Together these used 3.2 vCPU-hours."]}}